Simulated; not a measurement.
{"formula": "Ca2ZrSnN4", "space_group": "P2/m", "property": "band gap under pressure", "method": {"name": "r²SCAN, from cells of slightly less and more volume with the shape and atoms relaxed, at 0 K", "program": "dft", "known_error": "In our tests of r²SCAN on nine mostly stiff crystals without moments, the gap's dE/d ln V was on average 1.0 eV from the measured one and its dE/dP 7 meV per GPa, though a soft crystal's error per GPa can be many times that."}, "notes": ["The slopes leave out spin–orbit coupling, which can change them.", "The remaining notes are on the crystal's structure and ground state.", "The gap in r²SCAN is typically 20 to 30% too narrow, by our tests."], "caution": "Some of these results are doubtful; see the notes after them.", "values": {"gap_slope_with_pressure_meV_per_GPa": 4.8, "gap_slope_with_log_volume_eV": -0.78, "least_direct_gap_slope_with_log_volume_eV": null, "hydrostatic_bulk_modulus_GPa": 162}, "structure": {"cell": {"a": 5.753, "b": 3.295, "c": 5.936, "beta": 109.8}, "sites": [["Ca", "1a", 0, 0, 0], ["Ca", "1e", 0.5, 0.5, 0], ["Zr", "1f", 0, 0.5, 0.5], ["Sn", "1g", 0.5, 0, 0.5], ["N", "2m", 0.2312, 0, 0.7209], ["N", "2n", 0.2628, 0.5, 0.2844]], "relaxed_in": "r²SCAN", "starting_structure": "a calculated one from the Alexandria database"}, "ground_state": {"method": "r²SCAN", "program": "dft", "energy_above_hull_meV_per_atom": 51, "band_gap_eV": 1.47, "band_gap_with_spin_orbit_eV": 1.46, "magnetic_order": "none"}, "notes_on_the_results": {"notes": ["With 2% less and more volume (steps of 0.02 in ln V), and the shape and atoms relaxed, the pressure changes by +3.39 and −3.10 GPa, which is a bulk modulus of 162 GPa. Each 1% of volume changes a by 0.37%, b by 0.28% and c by 0.37%, and the angles too.", "The r²SCAN gap changes by +14 meV when squeezed and by −17 meV when stretched, so dE/d ln V is −0.78 eV and dE/dP is 4.8 meV per GPa.", "The least direct gap changes by −10 meV when squeezed and by −21 meV when stretched. Those make no single slope. The squeezed side alone gives a dE/d ln V of 0.52 eV and the stretched side −1.07, and neither counts as a result.", "A slope of under 1 eV in the volume is within the method's error, so even its sign is unsure."]}, "run_times": {"this_property": ["r²SCAN relaxation in a fixed cell, 7 runs (8 atoms, 384 k-points): from 5 s (1 step) to 11 s (3 steps) on 16 vCPUs (AMD EPYC), summing to 54 s.", "r²SCAN single point with band energies, 3 runs (8 atoms, 96 k-points, bands at 88 k-points): 16 to 17 s each on 4 vCPUs (AMD EPYC), summing to 49 s.", "Together these used 18 vCPU-minutes."]}}